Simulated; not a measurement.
{"formula": "Tl3ThF7", "space_group": "Cmcm", "property": "refractive index and optical absorption", "method": {"name": "r²SCAN by independent particles, moved to HSE06's gap, without excitons, local fields, phonons or spin–orbit coupling", "program": "dft", "known_error": "In our tests on 54 crystals with direct gaps over 1.2 eV, it missed the refractive index measured below the gap by 3% on average, while Abbe numbers were about a quarter too high, and absorption near the edge was often only half the measured."}, "notes": ["If p, d or f levels of Tl form a band edge, spin–orbit coupling mixes them, which can shrink the spread between polarisations.", "The onsets share the error of HSE06's gap. In our tests on ten halides of Tl or Pb, HSE06 without spin–orbit coupling missed the measured gap by 0.3 eV on average, either way.", "In our tests on five halides of Tl or Pb, HSE06's gap with the coupling was 0.4 to 1.0 eV narrower than the measured one.", "The remaining notes are on the crystal's structure and ground state.", "Without spin–orbit coupling, the gap in r²SCAN of a halide of Tl or Pb is typically about 10% too narrow.", "With spin–orbit coupling a gap in r²SCAN is usually too narrow, so it needn't be nearer the real one than the gap without."], "caution": "Some of these results are doubtful; see the notes after them.", "structure": {"cell": {"a": 9.713, "b": 19.079, "c": 8.471}, "sites": [["Tl", "8f", 0, 0.1365, 0.0351], ["Tl", "8g", 0.1888, 0.9839, 0.25], ["Tl", "8g", 0.2309, 0.7577, 0.25], ["Th", "8f", 0, 0.3919, 0.5007], ["F", "4a", 0, 0, 0], ["F", "4c", 0, 0.323, 0.25], ["F", "4c", 0, 0.4514, 0.25], ["F", "4c", 0, 0.8608, 0.25], ["F", "8e", 0.3676, 0, 0], ["F", "8f", 0, 0.2766, 0.5664], ["F", "8g", 0.1281, 0.6054, 0.25], ["F", "16h", 0.2262, 0.3652, 0.0582]], "relaxed_in": "r²SCAN", "starting_structure": "a measured one from the Crystallography Open Database"}, "values": {"refractive_index_at_long_wavelengths": 1.88, "electronic_permittivity": 3.53, "refractive_index_at_589_nm": 1.93, "refractive_index_at_589_nm_by_polarisation": {"along a": 1.91, "along b": 1.92, "along c": 1.96}, "birefringence_at_long_wavelengths": 0.037, "birefringence_at_589_nm": 0.05, "abbe_number": 24, "onset_of_direct_absorption_at_1_per_μm_eV": 4.08, "onset_above_band_gap_eV": 0.01, "onset_of_direct_absorption_at_10_per_μm_eV": 4.24, "direct_absorption_at_589_nm_per_μm": 0, "efficiency_of_an_ideal_solar_cell_0.5_μm_thick_by_direct_absorption_percent": 0.0}, "ground_state": {"method": "r²SCAN", "program": "dft", "energy_above_hull_meV_per_atom": 0, "magnetic_order": "none"}, "notes_on_the_results": {"notes": ["Every transition is moved up by 0.50 eV, which makes the least direct gap 4.08 eV, as in HSE06. That is also its band gap.", "The transition across r²SCAN's least direct gap, at Γ, is allowed: its Kane energy 2|p|²/m is 3.81 eV, as a mean over polarisations (0.00 along a, 0.00 along b and 11 along c).", "Some polarisation reaches 1 per μm at 4.08 eV, and at 4.60 eV all of them do, a spread of 0.51 eV. By axis, it is first reached at 4.60 eV along a, 4.49 eV along b and 4.08 eV along c.", "Up to 11 eV, the mean ε₂, smoothed by 0.1 eV, has peaks of 4.0 at 5.7 eV and 4.2 at 8.9 eV.", "Spin–orbit coupling, which is left out, narrows the least direct gap by 0.18 eV, and may move the onsets by as much.", "The remaining notes are on the crystal's structure and ground state.", "The crystal's relaxation began in space group P2_1/m with 44 atoms in the primitive cell, and ended within 0.03 Å of the higher symmetry of space group Cmcm.", "Learned potentials relaxed some other structures of this formula and put them higher, and DFT didn't calculate them, so one may still be lower.", "The ground state's band edges weren't searched for again with spin–orbit coupling, so its gap with that may be too wide."]}, "run_times": {"this_property": ["HSE06 single point with band energies (44 atoms, 8 k-points, bands at 3 k-points): 33 s on 32 vCPUs (AMD EPYC).", "r²SCAN single point with independent-particle optics (44 atoms, 24 k-points, 403 bands, k·p interpolation between the k-points): 1.8 min on 16 vCPUs (AMD EPYC).", "r²SCAN single point with independent-particle optics (44 atoms, 24 k-points, 1 k-point for the optics, 132 empty bands): 37 s on 16 vCPUs (AMD EPYC).", "Together these used 55 vCPU-minutes."]}}